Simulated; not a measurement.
{"formula": "Fe3O4", "space_group": "Fd-3m", "property": "the elastic constants, and the bulk, shear and Young's moduli", "method": {"name": "small strains, starting from the crystal as relaxed in r²SCAN", "program": "our DFT code", "run_in": "r²SCAN", "as_run": ["Our DFT code strained the relaxed crystal, in r²SCAN."], "in_general": "The cell is strained slightly along each independent direction, its atoms are relaxed, and the elastic constants are read from the stresses, in the ground state's own method and magnetic order. The moduli are Hill's means for a dense polycrystal at 0 K. They say how a perfect crystal gives at first, and nothing of when it yields or breaks. Our DFT code, VASP or ABINIT gives the forces and stresses, and our own scripts fit the constants to them. Outside our DFT code they also relax the atoms, and they correct VASP's stress for its cutoff.", "caveats": ["The ground state's runs didn't search the filling of the open d or f shell, so a state of lower energy, perhaps with a gap, may have been missed."]}, "notes": ["Our DFT code strained the relaxed crystal, in r²SCAN."], "structure": {"origin_choice": 2, "cell": {"a": 8.354}, "sites": [["Fe", "8a", 0.125, 0.125, 0.125], ["Fe", "16d", 0.5, 0.5, 0.5], ["O", "32e", 0.2547, 0.2547, 0.2547]], "relaxed_in": "r²SCAN", "starting_structure": "a measured one from the Crystallography Open Database"}, "values": {"bulk_modulus_in_GPa": null, "shear_modulus_in_GPa": null, "Young's_modulus_in_GPa": null}, "notes_on_the_results": {"notes": ["Stiffness: no result. A strained cell's electrons did not reach self-consistency."]}, "run_times": {"this_calculation": ["Our DFT code, r²SCAN relaxation in a fixed cell for the elastic constants (14 atoms, 12×12×12 k-mesh, spin-polarised, 6 steps): 6.6 min on 16 vCPUs (Intel Xeon).", "Our DFT code, r²SCAN relaxation in a fixed cell for the elastic constants, with its SCF unconverged, 4 runs (14 atoms, 12×12×12 k-mesh, spin-polarised): from 5.8 min to 20 min (both of those: 1 step) on 16 vCPUs, summing to 57 min.", "Together these used 17 vCPU-hours."]}}